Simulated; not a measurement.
{"material": "4 layers of MoS₂, stacked as AbA BaB AcA CaC", "series": ["4 layers of MoS₂: the stacking changes"], "method": "Plane-wave PAW DFT in VASP, with static nuclei and a dipole correction, for a free-standing stack. It's relaxed in r²SCAN+rVV10 at 380 eV and 12×12 k-points, and again in each of rev-vdW-DF2, optB86b-vdW and LDA, on that method's own lattice. The lattice is the lone layer's. HSE06-D3(BJ) gives single points on the r²SCAN+rVV10 structures, at 350 eV and 6×6 k-points. Levels are generalised Kohn–Sham ones, on the mesh and the lines of symmetry, or for HSE06 on its mesh and at the main method's edges and valleys. Spin–orbit coupling is left out unless it's named, and starts with spin were tried in r²SCAN+rVV10. Each layer's type of structure is assumed, and it may never have been made in that form. The stacking is chosen, and keeps its threefold symmetry. It needn't be the lowest. The FFT grids are set by hand, so that compared runs share them, and VASP warns wherever one is under its accurate size.", "definitions": "A stacking's letters are its planes' sites from the bottom, with capitals for the anions and a space between layers. Two layers are parallel if the sites run the same way from the first plane of each to its second. The binding energy is against the layers alone on the same lattice, per area of one interface, and a spacing is between the facing planes of atoms. The potential's step is the electrostatic potential in the vacuum above less that below, and so is positive where the dipole points up. An electron's vacuum level is that much higher below than above. The polarisation is the dipole per area, which is ε₀ times the step. The moved electrons are those that cross the middle of a gap as the layers are put together.", "known_errors": ["Against measurements, r²SCAN+rVV10's mean absolute error, as a share of their mean, is 16% for the steps of BN's and four dichalcogenides' parallel stacks of 2 to 6 layers (chiefly Wang et al., arXiv:2108.07659, and Cao et al., arXiv:2407.20303; 14 values, mostly too low; 18% in changes between like cases, with 13 of 16 the right way; mark met); 0.3% for hexagonal layers' lattice constants, against their bulk crystals' (11 values, mostly too high; 2.2% in changes between like cases, with 53 of 53 the right way; mark met); 1.6% for the distances between layers' middles, against their bulk crystals' (13 values, mostly too high; 3.4% in changes between like cases, with 67 of 67 the right way; mark met). The marks are our own, and were set beforehand.", "r²SCAN+rVV10's steps are 10% off measured ones in bilayers and 20% in thicker stacks, for BN and dichalcogenides. It puts MoS₂'s above those of WS₂, MoSe₂ and WSe₂, where the one study of all four puts it lowest.", "The LDA has no long-range dispersion. Its binding energies in an early sample of bilayers differ from r²SCAN+rVV10's by 34% (144 cases, mostly below, and 50% at worst).", "Band edges and gaps weren't checked against measurements. These methods' gaps, HSE06's included, are usually under a free layer's quasiparticle gap."], "layers": [{"layer": "MoS₂", "structure": "trigonal prismatic (H)", "r²SCAN+rVV10": {"own_lattice_constant_A": 3.171, "strain_percent": 0.0, "size_of_its_own_step_V": 0.0}}], "each_layer_against_the_one_below": ["antiparallel", "parallel", "antiparallel"], "lattice_constant_A": {"r²SCAN+rVV10": 3.171, "rev-vdW-DF2": 3.163, "optB86b-vdW": 3.161, "LDA": 3.12}, "binding_energy_meV_per_A2": {"r²SCAN+rVV10": 22.2, "LDA": 12.82}, "spacings_from_the_bottom_A": {"r²SCAN+rVV10": [3.117, 3.09, 3.116], "rev-vdW-DF2": [3.041, 3.017, 3.04], "optB86b-vdW": [3.06, 3.038, 3.059], "LDA": [2.925, 2.897, 2.924]}, "potential's_step_mV": {"r²SCAN+rVV10": -56.6, "rev-vdW-DF2": -63.1, "optB86b-vdW": -59.2, "LDA": -82.9, "HSE06-D3(BJ)": -51.8}, "methods_agree_on_its_sign": "yes", "polarisation_pC_per_m": {"r²SCAN+rVV10": -0.501, "rev-vdW-DF2": -0.559, "optB86b-vdW": -0.524, "LDA": -0.734, "HSE06-D3(BJ)": -0.459}, "rise_of_the_mean_potential_at_the_atoms_from_each_layer_to_the_next_mV": {"r²SCAN+rVV10": [7.6, -55.7, -8.5], "rev-vdW-DF2": [9.0, -61.8, -10.2], "rev-vdW-DF2 with spin–orbit coupling": [9.0, -61.7, -10.2], "optB86b-vdW": [7.8, -57.9, -9.1], "LDA": [13.6, -81.1, -15.4], "HSE06": [6.8, -51.1, -7.5]}, "electrons_moved_up_across_each_gap_1e12_per_cm2": {"r²SCAN+rVV10": [-0.1, 1.77, 0.05]}, "gap_eV": {"r²SCAN+rVV10": 1.128, "rev-vdW-DF2": 0.974, "rev-vdW-DF2 with spin–orbit coupling": 0.958, "optB86b-vdW": 1.009, "LDA": 0.841, "HSE06": 1.539}, "valence_and_conduction_edges_against_the_vacuum_above_eV": {"r²SCAN+rVV10": [-5.572, -4.443], "rev-vdW-DF2": [-5.586, -4.612], "rev-vdW-DF2 with spin–orbit coupling": [-5.583, -4.625], "optB86b-vdW": [-5.558, -4.549], "LDA": [-5.489, -4.648], "HSE06": [-5.806, -4.266]}, "their_places": {"r²SCAN+rVV10": ["Γ, with 6%, 34%, 47% and 13% on the layers from the bottom", "K, with 0%, 100%, 0% and 0% on the layers from the bottom"], "rev-vdW-DF2 with spin–orbit coupling": ["Γ, with 6%, 33%, 48% and 14% on the layers from the bottom", "0.53 of the way from Γ to K, with 20%, 46%, 26% and 8% on the layers from the bottom"], "HSE06": ["Γ, with 7%, 34%, 46% and 13% on the layers from the bottom", "K, with 0%, 100%, 0% and 0% on the layers from the bottom"]}, "r²SCAN+rVV10_structure": {"cell_A": [[2.7463, -1.5856, 0.0], [2.7463, 1.5856, 0.0], [0.0, 0.0, 37.0]], "fractional_positions": {"S": "0.0000 0.0000 0.2055; 0.0000 0.0000 0.2898; 0.3333 0.3333 0.3740; 0.3333 0.3333 0.4583; 0.0000 0.0000 0.5418; 0.0000 0.0000 0.6260; 0.6667 0.6667 0.7102; 0.6667 0.6667 0.7945", "Mo": "0.3333 0.3333 0.2476; 0.0000 0.0000 0.4161; 0.6667 0.6667 0.5839; 0.0000 0.0000 0.7524"}}, "run_times": ["r²SCAN+rVV10 relaxation in VASP, 3 runs (3 atoms): 91 to 117 s each on 8 vCPUs (AMD EPYC).", "r²SCAN+rVV10 relaxation in VASP (12 atoms): 522 s on 16 vCPUs (AMD EPYC).", "r²SCAN+rVV10 single point and bands in VASP (12 atoms): 363 s on 32 vCPUs (AMD EPYC).", "rev-vdW-DF2 relaxation in VASP, 3 runs (3 to 12 atoms): 54 to 357 s each on 8 vCPUs (AMD EPYC).", "rev-vdW-DF2 single point and bands in VASP (12 atoms): 164 s on 16 vCPUs (AMD EPYC).", "rev-vdW-DF2 single point and bands with spin–orbit coupling in VASP (12 atoms): 536 s on 32 vCPUs (AMD EPYC).", "optB86b-vdW relaxation in VASP, 3 runs (3 to 12 atoms): 58 to 323 s each on 8 vCPUs (AMD EPYC).", "optB86b-vdW single point and bands in VASP (12 atoms): 152 s on 16 vCPUs (Intel Xeon).", "LDA relaxation in VASP, 3 runs (3 to 12 atoms): 29 to 421 s each on 8 vCPUs (AMD EPYC).", "LDA single point and bands in VASP (12 atoms): 138 s on 16 vCPUs (AMD EPYC).", "r²SCAN+rVV10 single points with spin in VASP (12 atoms): 790 s on 16 vCPUs (AMD EPYC).", "r²SCAN+rVV10 single points of the layers, together and alone, in VASP (12 atoms): 426 s on 16 vCPUs (AMD EPYC).", "HSE06-D3(BJ) single point in VASP (12 atoms): 2,082 s on 32 vCPUs (AMD EPYC)."]}